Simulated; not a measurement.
{"formula": "BaNi6As2", "space_group": "P4/mmm", "property": "optical response and colour of a metal", "method": {"name": "r²SCAN", "program": "dft", "known_error": "In our tests on 21 metals, its reflectance near 633 nm missed the measured one by 4 percentage points in the median, but by 19 to 28 in copper, TiN and AuAl₂, and in an earlier test by 38 in VN."}, "notes": ["The spectrum is that of independent particles, without local fields or spin–orbit coupling. The free electrons' damping isn't calculated, but taken as 0.1 eV. The transitions between bands are smeared by 0.1 eV, and their lifetimes, which would smooth peaks and dips, are left out.", "A reflectance is a flat surface's at normal incidence, and the colour is that of its mirror reflection in daylight. They and ε are means over polarisations. The film is free-standing and has that mean ε, and the sunlight is AM1.5G. The sphere is far smaller than the wavelength, and a value for a range is a mean over photon energy.", "These are the figures of the magnetic order that is given, and can change much with that order. The plasma energy and colour can be far off if the moments are false.", "The lowest plasmon is taken as the first energy at which ε₁ rises through zero with an ε₂ under 2, or under 5 if that zero is sharp. The strongest peak of energy loss can lie far higher. Over 8 eV ε₁ often grazes zero, so the plasmon can be many eV wide, and another zero could have counted. Its energy hasn't been tested against measurement.", "The remaining notes are on the crystal's structure and ground state.", "r²SCAN can give a metal moments that are too large, or that the real one lacks, and can choose the wrong order."], "caution": "The crystal's structure or ground state is in some doubt; see the notes after the results.", "structure": {"cell": {"a": 4.014, "c": 8.825}, "sites": [["Ba", "1a", 0, 0, 0], ["Ni", "1b", 0, 0, 0.5], ["Ni", "1d", 0.5, 0.5, 0.5], ["Ni", "4i", 0, 0.5, 0.3467], ["As", "2h", 0.5, 0.5, 0.2146]], "relaxed_in": "r²SCAN", "starting_structure": "a calculated one from the Alexandria database"}, "values": {"unscreened_plasma_energy_of_free_electrons_eV": 3.11, "least_unscreened_plasma_energy_over_polarisations_eV": 2.31, "polarisation_of_plasmon_and_onset": "across c", "lowest_plasmon_eV": 12.75, "interband_onset_eV": null, "reflectance_percent": {"450 nm": 45, "550 nm": 55, "633 nm": 61, "650 nm": 61}, "permittivity_at_633_nm": {"ε1": -7.5, "ε2": 16}, "interband_ε2": {"0.5 eV": 60, "0.75 eV": 54, "1 eV": 39, "1.25 eV": 25, "1.5 eV": 21, "2 eV": 15, "3 eV": 7.9, "5 eV": 6.1}, "plasmonic_quality_−ε1/ε2_at_633_nm": 0.47, "colour_CIELAB": {"L*": 80, "a*": 1, "b*": 10, "C*": 10}, "sunlight_absorbed_by_an_opaque_piece_percent": 41, "daylight_through_a_10_nm_film_percent": 35, "width_of_hyperbolic_range_eV": 0.0, "absorption_of_a_small_sphere_in_water_um2_per_um3": {"400 to 700 nm": 26, "700 to 1350 nm": 5.7}, "mean_interband_ε2_from_800_to_2500_nm": 39}, "ground_state": {"method": "r²SCAN", "program": "dft", "energy_above_hull_meV_per_atom": 83, "magnetic_order": "ferromagnetic", "kind_of_order_is_decided_in_this_method": false}, "notes_on_the_results": {"notes": ["The free electrons' plasma energy is 3.11 eV (3.4 across c and 2.3 along c). The plasmon is given for light polarised across c, where the crystal conducts best. That polarisation's ε₁ first rises through zero at 3.83 eV, but with an ε₂ of 4.4 that is too damped to count as a plasmon. With such a loss a zero counts only if its width is under a fifth of its energy, and this one's width is 1.66 eV. The lowest zero that is sharp, or has little loss, is the plasmon at 12.75 eV.", "Up to 8 eV, the mean ε₂ of the transitions between bands has a local peak of 6.1 at 4.9 eV. For light polarised across c, the ε₂ of the transitions between bands is already over 1 at 0.3 eV, the lowest energy that is looked at, so no onset is given. A clear window, in which it stays under 1 just above the plasmon, is looked for only where the plasmon lies under 5 eV.", "At 633 nm, depending on the polarisation, it reflects 64% across c and 55% along c, a contrast of 8 points by the unrounded values.", "Between 0.5 and 5 eV, a small sphere of it in water absorbs with its most prominent peak at 3.66 eV, where its cross-section for each volume is 56 μm² per μm³ and ε is −0.91 + 4.8i for the polarisation that absorbs most. The sphere's plasmon needs ε₁ near −3.5 and a small ε₂.", "From 6.97 eV to 7.80 eV, ε₁ is negative for one polarisation and positive for another, and that is the widest of several such stretches. But to count as hyperbolic it has to be larger in size than ε₂ in both, and no such range is 0.05 eV wide. Within that stretch it comes nearest at 7.10 eV, where ε is 0.37 + 5.6i across c and −0.40 + 6.0i along c.", "The remaining notes are on the crystal's structure and ground state.", "The magnetic order is undecided, since the lowest states are too close to rank with confidence."]}, "run_times": {"this_property": ["r²SCAN single point with independent-particle optics (9 atoms, 576 k-points, 158 bands, k·p interpolation between the k-points, spin-polarised): 6.7 min on 4 vCPUs (Intel Xeon)."]}}